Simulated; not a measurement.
{"formula": "Ra2SrSe3", "space_group": "P-3m1", "property": "point defect", "of": {"defect": "Er on Sr's site"}, "method": {"name": "HSE06 supercell at one k-point, with the atoms held where r²SCAN+rVV10 left them after a search in PBEsol, and corrected for its size, with the 4f electrons of Er held in the core, as many as Er³⁺ has", "program": "VASP 6.6.1, with our DFT code for the band gap and the permittivities, and pydefect 0.10.1 for the correction", "known_error": "This sort of defect wasn't checked systematically, but donors' levels deeper than 0.1 eV were 0.3 eV from measured ones on average, and anion vacancies' 0.5 eV; any level at which the 4f shell of Er gains or loses an electron is missing, and so is any charge that needs one."}, "notes": ["Charges from +1 to −1 were calculated, in a supercell of 54 atoms whose images lie 14.0 Å apart. There, at one mean-value k-point, away from Γ, VASP relaxed nine defect structures with PBEsol, and then, with r²SCAN+rVV10, the best at each charge that the defect held. A relaxation stops, often at its first step in the second functional, once it is predicted to gain under 4 meV more in the first or 8 meV in the second, and that gain is counted. One that runs out of steps may have up to 50 meV left. The size correction (after Kumagai and Oba) uses a static permittivity of 11.4 to 11.6 by axis.", "Only the nearest neighbours are listed, so longer bonds may be left out.", "The remaining notes are on the crystal's structure and ground state.", "Nearly all the compounds of Ra from which the hull is built are copies of like elements' compounds, so a missing competing phase is likelier than usual.", "The gap in r²SCAN+rVV10 is typically 20 to 30% too narrow, by our tests.", "With spin–orbit coupling a gap in r²SCAN+rVV10 is usually too narrow, so it needn't be nearer the real one than the gap without."], "caution": "Some of these results are doubtful; see the notes after them.", "values": {"host_band_gap_eV": 2.96, "stable_charges": [1, 0], "transition_levels": [{"charges": "+1/0", "above_valence_band_eV": 2.92, "below_conduction_band_eV": 0.04, "kind": "shallow donor"}]}, "structure": {"cell": {"a": 4.67, "c": 11.512}, "sites": [["Ra", "2d", "1/3", "2/3", 0.3243], ["Sr", "1a", 0, 0, 0], ["Se", "1b", 0, 0, 0.5], ["Se", "2d", "1/3", "2/3", 0.8514]], "relaxed_in": "r²SCAN+rVV10", "starting_structure": "a guess, made by putting other elements into another crystal's structure, with its cell estimated from like compounds, by learned potentials and a fit to DFT's volumes"}, "ground_state": {"method": "r²SCAN+rVV10", "program": "our DFT code", "energy_above_hull_meV_per_atom": 22, "magnetic_order": "none"}, "notes_on_the_results": {"notes": ["VASP then ran HSE06 on two of the defect's structures and on the perfect cell, with the atoms held. Those are the states that were stable in r²SCAN or might become so, and the hybrid hasn't tested any other charge. The valence-band top is the perfect cell's highest level, moved by r²SCAN's step from its k-point to the true top, and the gap of 3.0 eV is HSE06's by our DFT code. These values leave out spin–orbit coupling, which narrows the ground state's gap by 0.14 eV.", "As the Fermi level rises through the gap, the defect's charge goes from +1 to 0. (+1/0) is shallow: no deeper state of its electron was found, and a hydrogen-like model with a calculated band mass of 0.42 free-electron masses binds it by roughly 0.043 eV. No negative state was found to be stable in the gap.", "Counting from the valence-band top, the study from r²SCAN+rVV10's energies, in the same gap, has (+1/0) shallow, about 0.043 eV from the conduction-band bottom by a hydrogen-like model.", "At a charge of +1, it has 6 Se at 2.95 Å, where Sr had 6 Se at 3.19 Å.", "In HSE06 some of the charge is in a band at a charge of 0, so that state is left out.", "The 4f electrons of Er are held in the core, so any band edge, level or trapping that they would bring is left out. At a charge of −1 the extra electrons spread widely from each of the search's usual starting structures that settled in PBEsol, whose conduction band lies too low. So three distorted starting structures were relaxed again at a k-point where that band lies 0.29 eV higher. None gave a settled structure with those electrons localised in the gap. A DX centre isn't ruled out.", "These further numbers aren't settled. A state at a charge of 0 isn't counted, since some of the charge is in a band. If it is counted, then by HSE06's own states, at +1 and 0, (+1/0) lies 0.00 eV inside the conduction band. The energy of so spread an electron depends on the cell. At its one k-point, the perfect crystal's lowest empty level lies 0.26 eV above the conduction-band bottom, and the electron gains up to 0.07 eV by exchange with itself.", "A shallow level's depth isn't the hybrid's own, since the model takes its mass and permittivity from the study in r²SCAN. HSE06 often makes so wide a gap too narrow, by a few tenths of an eV or, in the widest, by over 2 eV, so levels may lie further from one edge or both than is given, and one just inside the true gap may be missed."]}, "run_times": {"this_property": ["Our DFT code, r²SCAN single point, 2 runs (6 atoms): 9 s (50 k-points) and 15 s (243 k-points) on 4 vCPUs (Intel Xeon).", "Our DFT code, r²SCAN single point with band energies, 3 runs (6 atoms): from 8 s (72 k-points, bands at 4 k-points) to 17 s (50 k-points, bands at 52 k-points) on 4 vCPUs (Intel Xeon), summing to 38 s.", "Our DFT code, HSE06 single point with band energies (6 atoms, 50 k-points, bands at 1 k-point): 1.7 min on 16 vCPUs (Intel Xeon).", "Our DFT code, r²SCAN DFPT Γ-point phonons, permittivity and Born charges with their ground state (6 atoms, 72 k-points, 72-point k-mesh for the field's response in a reduced basis, 400-point k-mesh for the sum of the electric susceptibility): 3.1 min on 16 vCPUs (Intel Xeon).", "pydefect, finite-size charge corrections, 10 runs: 2 to 3 s each on 4 vCPUs (AMD EPYC), summing to 28 s.", "Its runs, timed or not, include those on the perfect crystal, and the semilocal search for the defect's structures."]}}